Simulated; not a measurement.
{"formula": "MnFe2Co3Sn6", "space_group": "P2/m", "property": "Bader charges", "method": {"name": "r²SCAN, with Bader's analysis of the density", "program": "our DFT code", "known_error": "In our tests on over 100 crystals, our DFT code's and VASP's mean charges of an element differed by 0.01 e in the median, and by about 0.3 e at most, in perchlorates, where our DFT code's match a calculation with all the electrons."}, "notes": ["Sites are numbered by element in the order of the structure's list, and are given only where an element's atoms differ by 0.05 e or more.", "A Bader charge is not an oxidation state: in a salt it's usually smaller, and in an alloy it also counts how the atoms share the space.", "Our own script averages the atoms' charges, and gives any maximum of the density on a bond between two like atoms of a non-metal or metalloid to those atoms.", "Electrons between the atoms, as in an electride, count as an atom's unless the density has a maximum there.", "The values leave out spin–orbit coupling.", "The remaining notes are on the crystal's structure and ground state.", "r²SCAN puts the magnetic metals Cr, Fe and Co too low in energy beside many of their compounds, so one that has been made can seem unstable, most of all where that element is among its competing phases. r²SCAN puts grey tin, the reference for Sn, about 0.1 eV per atom too far below white tin, the metal (against the real difference in Mehl et al., arXiv:2010.07168). So a metal's formation energy can be about 0.1 eV too high for each Sn atom, as our fit to measured intermetallics also finds, with a wide scatter. That changes its energy above the hull only where elemental Sn is a competing phase.", "r²SCAN can give a metal moments that are too large, or that the real one lacks, and can choose the wrong order."], "caution": "The crystal's structure or ground state is in some doubt; see the notes after the results.", "values": {"mean_charges_e": {"Mn": 0.33, "Fe": 0.07, "Co": -0.26, "Sn": 0.05}, "charges_of_unlike_sites_e": {"Sn1": 0.09, "Sn2": 0.09, "Sn3": -0.02}, "mean_basin_volumes_Å3": {"Mn": 12.2, "Fe": 13.0, "Co": 13.6, "Sn": 22.9}}, "structure": {"cell": {"a": 5.265, "b": 4.438, "c": 9.274, "beta": 89.17}, "sites": [["Mn", "1a", 0, 0, 0], ["Fe", "1d", 0.5, 0, 0], ["Fe", "1g", 0.5, 0, 0.5], ["Co", "1c", 0, 0, 0.5], ["Co", "2m", 0.2512, 0, 0.2384], ["Sn", "2m", 0.2468, 0, 0.7436], ["Sn", "2n", 0.2509, 0.5, 0.4107], ["Sn", "2n", 0.2491, 0.5, 0.0831]], "relaxed_in": "r²SCAN", "starting_structure": "a calculated one, made by putting other elements into a structure from the Materials Project or the Crystallography Open Database and relaxing it with the learned potential PET-OMat"}, "ground_state": {"method": "r²SCAN", "program": "our DFT code", "energy_above_hull_meV_per_atom": 159, "magnetic_order": "antiferromagnetic"}, "notes_on_the_results": {"notes": ["The remaining notes are on the crystal's structure and ground state.", "Against the structure on which the magnetic orders were first compared, the lowest one's relaxation strains the crystal by up to 2.2% and shifts atoms by up to 0.11 Å."]}, "run_times": {"this_property": ["Our DFT code, r²SCAN single point with Bader charges (24 atoms, 224 k-points, spin-polarised): 5.3 min on 16 vCPUs (AMD EPYC)."]}}